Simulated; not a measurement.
{"formula": "Ti6Zn5In", "space_group": "Immm", "property": "orbital make-up of the electronic states", "method": {"name": "r²SCAN, with Löwdin's projections of the states", "program": "our DFT code", "known_error": "In our tests on 61 crystals, our DFT code and VASP agreed within 0.05 eV on a centre and 1 point on a share nine times in ten, but another choice of orbitals often changes a share by 10 to 60% of itself, and typically moves a centre by 0.1 eV, or by 0.3 for an early metal's d and 0.7 for a metal's p."}, "notes": ["Our DFT code projects the states on free atoms' orbitals, made orthogonal by Löwdin's method, and our own script averages over energy, so counts and shares are approximate.", "A shell's centre is the mean energy of the middle 80% of its filled states, over all its element's atoms, and its marks are the means around their 10% and 90% points. Its count includes its share of the bonds, so a formally empty shell has one too.", "In our tests against measurement (in arXiv:1505.05245 and arXiv:2007.11150), r²SCAN put the d states of Zn and Cd 1.6 to 3.2 eV too high.", "Energies are from the Fermi level, and states are counted down to −17 eV. A shell may have gaps between its marks, so its centre is a mean and needn't be a level. Weight in a distant band can pull a mark far out, and the centre too.", "Densities of states are of both spins, and are converged to about 5%, except beside narrow peaks and in dips. Those at the Fermi level are averaged over about 0.1 eV, so beside a steep edge they take in its tail.", "The rest of the states lies in shells that aren't named, such as most elements' outer s, or in no orbital, as between the atoms. Most metals' empty p shells aren't projected on, so their neighbours' counts and shares take in part of that weight.", "These states are calculated without spin–orbit coupling, which would split In 5p.", "The remaining notes are on the crystal's structure and ground state.", "r²SCAN can give a metal moments that are too large, or that the real one lacks, and can choose the wrong order."], "caution": "The crystal's structure or ground state is in some doubt; see the notes after the results.", "structure": {"cell": {"a": 3.985, "b": 8.061, "c": 11.973}, "sites": [["Ti", "4g", 0, 0.2327, 0], ["Ti", "8l", 0, 0.2589, 0.3315], ["Zn", "2b", 0, 0.5, 0.5], ["Zn", "4i", 0, 0, 0.1724], ["Zn", "4j", 0.5, 0, 0.3322], ["In", "2c", 0.5, 0.5, 0]], "relaxed_in": "r²SCAN", "starting_structure": "a calculated one from the Alexandria database"}, "values": {"filled_shells": {"Ti 3d": {"electrons_per_atom": 3.1, "centre_eV": -1.49, "lower_mark_eV": -4.1, "upper_mark_eV": -0.4}, "Zn 3d": {"electrons_per_atom": 9.9, "centre_eV": -7.25, "lower_mark_eV": -7.5, "upper_mark_eV": -7.0}, "In 5s": {"electrons_per_atom": 1.3, "centre_eV": -6.39, "lower_mark_eV": -8.6, "upper_mark_eV": -3.1}, "In 5p": {"electrons_per_atom": 3.1, "centre_eV": -2.89, "lower_mark_eV": -6.4, "upper_mark_eV": -0.8}}, "states_at_the_fermi_level_per_eV_per_atom": 0.46, "mean_states_per_eV_per_atom_in_ranges_from_the_fermi_level": {"−1.5 to 0 eV": 0.8, "−0.3 to 0 eV": 0.49, "0 to 0.3 eV": 0.46, "0 to 1.5 eV": 0.76}, "shares_at_the_fermi_level_percent": {"Ti 3d": 80, "In 5p": 4, "Zn 3d": 1, "the rest": 15}, "states_at_the_fermi_level_per_eV_per_atom_of_its_element": {"Ti 3d": 0.73, "Zn 3d": 0.014, "In 5s": 0.007, "In 5p": 0.21}}, "ground_state": {"method": "r²SCAN", "program": "our DFT code", "energy_above_hull_meV_per_atom": 9, "magnetic_order": "ferromagnetic", "kind_of_order_is_decided_in_this_method": false}, "repeats": [{"of": "the analysis of the shells", "report": ["Our own script projected VASP's r²SCAN states of our DFT code's structure on free atoms' orbitals, made orthogonal by Löwdin's method, so counts and shares are approximate.", "Filled states per atom, of the shells that this analysis covers, with their centre, and in brackets their mean energies around the 10% and the 90% mark: Ti 3d, 3.1 electrons at −1.49 eV (−4.07 to −0.39); Zn 3d, 9.9 electrons at −7.26 eV (−7.54 to −6.97); In 5s, 1.3 electrons at −6.35 eV (−8.58 to −3.07); In 5p, 3.0 electrons at −2.85 eV (−6.35 to −0.83).", "Energies are from the Fermi level, and states are counted down to −17 eV. A shell may have gaps between its marks, and a little weight in a distant band can pull either one far out."]}, {"of": "the analysis of the Fermi level", "report": ["Our own script projected VASP's r²SCAN states of our DFT code's structure on free atoms' orbitals, made orthogonal by Löwdin's method, so counts and shares are approximate.", "States at the Fermi level, per eV and per atom of each element: Ti 3d 0.710, Zn 3d 0.013, In 5s 0.007 and In 5p 0.210. So the states there are 80% Ti 3d, 1% Zn 3d, 4% In 5p and 15% in other orbitals.", "All the states, of both spins, per eV and atom: 0.446 at the Fermi level. Below it they average 0.484 over 0.3 eV and 0.799 over 1.5 eV, and above it 0.454 and 0.762.", "Within 1.5 eV of the Fermi level, and averaged over about 0.1 eV, that density is highest (1.10) at −1.05 eV, and stays above half of that from −2.12 to −0.33 eV, which reaches beyond those 1.5 eV. It is lowest (0.44) at +0.25 eV."]}], "notes_on_the_results": {"notes": ["Within 1.5 eV of the Fermi level the density of states, per eV and atom and averaged over about 0.1 eV, is highest (1.10) at −1.05 eV. It stays above half of that from −2.12 to −0.33 eV, which reaches beyond those 1.5 eV. Within 1.5 eV of the Fermi level it is lowest (0.45) at +0.25 eV.", "The remaining notes are on the crystal's structure and ground state.", "The magnetic order is undecided, since the lowest states are too close to rank with confidence."]}, "run_times": {"this_property": ["Our DFT code, r²SCAN single point with density of states (12 atoms, 10×10×10 k-mesh, 18×18×18 k-mesh for the density of states, spin-polarised): 3.3 min on 16 vCPUs (AMD EPYC)."]}}